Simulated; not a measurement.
{"formula": "Sc3Ir4Zn", "space_group": "P4/mmm", "property": "optical response and colour of a metal", "method": {"name": "r²SCAN", "program": "dft", "known_error": "In our tests on 21 metals, its reflectance near 633 nm missed the measured one by 4 percentage points in the median, but by 19 to 28 in copper, TiN and AuAl₂, and in an earlier test by 38 in VN."}, "notes": ["The spectrum is that of independent particles, without local fields or spin–orbit coupling. The free electrons' damping isn't calculated, but taken as 0.1 eV. The transitions between bands are smeared by 0.1 eV, and their lifetimes, which would smooth peaks and dips, are left out.", "A reflectance is a flat surface's at normal incidence, and the colour is that of its mirror reflection in daylight. They and ε are means over polarisations. The film is free-standing and has that mean ε, and the sunlight is AM1.5G. The sphere is far smaller than the wavelength, and a value for a range is a mean over photon energy. The dip is the lowest clear local minimum from 390 to 750 nm, and its place is only rough.", "The lowest plasmon is taken as the first energy at which ε₁ rises through zero with an ε₂ under 2, or under 5 if that zero is sharp. The strongest peak of energy loss can lie far higher. Over 8 eV ε₁ often grazes zero, so the plasmon can be many eV wide, and another zero could have counted. Its energy hasn't been tested against measurement."], "values": {"unscreened_plasma_energy_of_free_electrons_eV": 5.26, "least_unscreened_plasma_energy_over_polarisations_eV": 5.06, "polarisation_of_plasmon_and_onset": "along c", "lowest_plasmon_eV": 13.4, "interband_onset_eV": null, "reflectance_percent": {"450 nm": 39, "550 nm": 49, "633 nm": 59, "650 nm": 60}, "permittivity_at_633_nm": {"ε1": -6.1, "ε2": 15}, "dip_in_reflectance": {"wavelength_nm": 410, "reflectance_percent": 35}, "interband_ε2": {"0.5 eV": 39, "0.75 eV": 36, "1 eV": 40, "1.25 eV": 33, "1.5 eV": 26, "2 eV": 14, "3 eV": 9.0, "5 eV": 17}, "plasmonic_quality_−ε1/ε2_at_633_nm": 0.41, "colour_CIELAB": {"L*": 76, "a*": 4, "b*": 12, "C*": 12}, "sunlight_absorbed_by_an_opaque_piece_percent": 41, "daylight_through_a_10_nm_film_percent": 34, "width_of_hyperbolic_range_eV": 0.0, "absorption_of_a_small_sphere_in_water_um2_per_um3": {"400 to 700 nm": 19, "700 to 1350 nm": 4.7}, "mean_interband_ε2_from_800_to_2500_nm": 35}, "structure": {"cell": {"a": 3.179, "c": 12.484}, "sites": [["Sc", "1a", 0, 0, 0], ["Sc", "2g", 0, 0, 0.261], ["Ir", "2h", 0.5, 0.5, 0.1288], ["Ir", "2h", 0.5, 0.5, 0.3865], ["Zn", "1b", 0, 0, 0.5]], "relaxed_in": "r²SCAN", "starting_structure": "a calculated one from the Alexandria database"}, "ground_state": {"method": "r²SCAN", "program": "dft", "energy_above_hull_meV_per_atom": 3, "magnetic_order": "none"}, "notes_on_the_results": {"notes": ["The free electrons' plasma energy is 5.26 eV (5.1 across c and 5.6 along c). The plasmon is given for light polarised along c, where the crystal conducts best. That polarisation's ε₁ first rises through zero at 2.45 eV, but with an ε₂ of 9.0 that is too damped to count as a plasmon. The lowest zero that is sharp, or has little loss, is the plasmon at 13.40 eV.", "Up to 8 eV, the mean ε₂ of the transitions between bands has local peaks of 43 at 0.9 eV and 18 at 4.8 eV. For light polarised along c, the ε₂ of the transitions between bands is already over 1 at 0.3 eV, the lowest energy that is looked at, so no onset is given. A clear window, in which it stays under 1 just above the plasmon, is looked for only where the plasmon lies under 5 eV.", "Between 0.5 and 5 eV, a small sphere of it in water absorbs with its most prominent peak at 2.83 eV, where its cross-section for each volume is 23 μm² per μm³ and ε is 1.5 + 9.5i for the polarisation that absorbs most. By 5 eV that cross-section has risen further, to 32. The sphere's plasmon needs ε₁ near −3.5 and a small ε₂."]}, "run_times": {"this_property": ["r²SCAN single point with independent-particle optics (8 atoms, 484 k-points, 74 empty bands): 25 min on 4 vCPUs (AMD EPYC)."]}}